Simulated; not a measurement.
{"formula": "C8H14ClN3O4S", "space_group": "P2_1", "property": "effective masses", "method": {"name": "r²SCAN+rVV10 without spin–orbit coupling or phonons, as the bare bands' conductivity masses, averaged over each edge's carriers at 300 K", "program": "The DFT code and BoltzTraP2 26.3.1"}, "notes": ["A carrier's mass is the harmonic mean over directions.", "The distance to the next band is the least at one k-point, among the states within 0.1 eV of the edge.", "A density-of-states mass gives the effective density of states at 300 K, and can lie under the conductivity mass where a band isn't parabolic.", "Values are capped at 50 mₑ. A heavier mass is only rough, and the interpolation's noise can make it far too light.", "Coordinates of k are in the reciprocal axes of the conventional cell.", "The remaining notes are on the crystal's structure and ground state.", "In a crystal of molecules, the gap in r²SCAN+rVV10 was typically 35 to 45% narrower than by G₀W₀ in our tests."], "structure": {"cell": {"a": 5.172, "b": 16.975, "c": 6.721, "beta": 98.8}, "sites": [["C", "2a", 0.0294, 0, 0.316], ["C", "2a", 0.087, 0.745, 0.4666], ["C", "2a", 0.1571, 0.9933, 0.5327], ["C", "2a", 0.1991, 0.6653, 0.1932], ["C", "2a", 0.3001, 0.7125, 0.597], ["C", "2a", 0.418, 0.0792, 0.7619], ["C", "2a", 0.451, 0.6581, 0.5213], ["C", "2a", 0.4555, 0.499, 0.1923], ["H", "2a", -0.0079, 0.94, 0.2574], ["H", "2a", 0.045, 0.3207, 0.3345], ["H", "2a", 0.0323, 0.9585, 0.6165], ["H", "2a", 0.07, 0.0795, 0.1165], ["H", "2a", 0.1092, 0.2422, 0.8231], ["H", "2a", 0.1615, 0.5282, 0.6859], ["H", "2a", 0.1363, 0.3566, 0.0383], ["H", "2a", 0.1684, 0.8555, 0.9681], ["H", "2a", 0.2279, 0.3165, 0.5814], ["H", "2a", 0.2458, 0.5025, 0.1417], ["H", "2a", 0.3396, 0.73, 0.7533], ["H", "2a", 0.3759, 0.1073, 0.8996], ["H", "2a", 0.3857, 0.1292, 0.3871], ["H", "2a", 0.451, 0.9695, 0.9223], ["O", "2a", 0.0041, 0.872, 0.8872], ["O", "2a", 0.1525, 0.645, 0.0162], ["O", "2a", 0.1856, 0.0426, 0.1978], ["O", "2a", 0.1876, 0.0703, 0.6262], ["N", "2a", 0.048, 0.7195, 0.2725], ["N", "2a", 0.0755, 0.2973, 0.4784], ["N", "2a", 0.4051, 0.6352, 0.3253], ["S", "2a", 0.4799, 0.9484, 0.5687], ["Cl", "2a", 0.4532, 0.3136, 0.8983]], "relaxed_in": "r²SCAN+rVV10", "starting_structure": "a measured one from the Crystallography Open Database"}, "values": {"electron_mass_mₑ": 47, "electron_masses_by_direction_mₑ": {"along a": 26, "along b": "over 50", "normal to the ab plane": "over 50"}, "electron_density_of_states_mass_mₑ": 22, "effective_density_of_conduction_states_at_300_K_per_cm3": 2.6e+21, "conduction_bottom_at": "near k = (0.36, 0, −0.13)", "distance_to_the_next_conduction_band_eV": 0.0, "hole_mass_mₑ": 6.8, "hole_masses_by_direction_mₑ": {"along a": 2.5, "normal to the ab plane": "over 50", "along b": "over 50"}, "hole_density_of_states_mass_mₑ": 9.1, "effective_density_of_valence_states_at_300_K_per_cm3": 6.9e+20, "valence_top_at": "zone-boundary point k = (0.5, 0, 0)", "distance_to_the_next_valence_band_eV": 0.0}, "ground_state": {"method": "r²SCAN+rVV10", "program": "dft", "energy_above_hull_meV_per_atom": 186, "magnetic_order": "none"}, "notes_on_the_results": {"notes": ["The conduction band comes within 0.02 eV of its bottom at the zone-boundary point k = (0.5, 0, 0) too.", "Electrons, whose edge lies at a point near k = (0.36, 0, −0.13): 25.9 mₑ along a, 59 along b and 110 normal to the ab plane, with a harmonic mean of 46.6. Their band comes within 0.02 eV of that edge at the zone-boundary point k = (0.5, 0, 0), where the gap counts as direct. Their density-of-states mass, with all bands and valleys, is 22.3 mₑ. At the edge's own wavevector, the next band lies 0.02 eV higher. Among the states within 0.1 eV of the edge, that vertical distance falls to zero.", "Holes, whose edge lies at the zone-boundary point k = (0.5, 0, 0): 2.45 mₑ along a, 58 normal to the ab plane and 70 along b, with a harmonic mean of 6.82. Their density-of-states mass, with all bands and valleys, is 9.13 mₑ. At the edge's own wavevector, the next band lies 0.02 eV lower. Among the states within 0.1 eV of the edge, that vertical distance falls to zero."], "on_the_method": {"known_error": "We have no test on crystals of molecules or on bands as narrow as its electrons' and holes', whose masses depend strongly on the functional, and whose real carriers often hop as small polarons."}}, "run_times": {"this_property": ["r²SCAN+rVV10 single point with band energies, 5 runs (62 atoms, 18 k-points): from 19 s (bands at 1 k-point) to 3.2 min (bands at 320 k-points) on 16 vCPUs, summing to 6.6 min.", "BoltzTraP2, band interpolation and Boltzmann transport (62 atoms, 4 bands, 132 irreducible k-points): 3 s on 4 vCPUs (AMD EPYC).", "Together these used 1.8 vCPU-hours."]}}